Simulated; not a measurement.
{"material": "amorphous SiO₂/largely crystalline HfO₂ with an oxide layer of 75% Al and 25% Sn", "family": "dipole layers between amorphous silica and largely crystalline hafnia", "design": {"dopant": "Sn", "codopant": "Al", "share": 75}, "added_cations_1e14_per_cm2": {"Al": 5.44, "Sn": 1.81}, "method": "Learned potentials made this structure. NEP89 quenched the two films, and PET-MAD relaxed them, and then, with every mass set to 25 u, melted the middle of the stack at 5000 K, held it at 3200 K for 4.5 ps, cooled it to 1400 K in 9 ps and then to 100 K, and relaxed it. r²SCAN at 500 eV (PAW, Γ point, dipole correction) then relaxed it for up to 12 steps, towards 0.12 eV/Å. Atoms tagged 0 stayed where the potentials put them, and those tagged 2 moved as one body. The undoped stacks' and crystalline oxides' values were calculated beforehand in the DFT code, with the same PAW files. A threshold shift is the vacuum step of a blank, which is the same stack with a layer of HfO₂, less this stack's.", "check_against_measurements": "This method missed its check: for six elements, differences between mean shifts were 0.32 V off, where 0.25 was allowed and predicting no change gives 0.44. That supports a large change's direction, and not its size. The other quantities are unchecked. Measured with Al alone, in other stacks: +40 mV for each 10¹⁴/cm² (Suarez-Segovia et al., IEEE Electron Device Letters), and +0.12 V for 0.56 nm of its oxide (Zheng et al., IEEE Transactions on Electron Devices, 2022). No measured shift was compared for Sn.", "limits": "There is no silicon channel, gate metal or fixed charge, and the layer was put at the interface by hand. The potentials have no explicit long-range electrostatics. PET-MAD's energies favour large dipoles more than r²SCAN's do, so it probably exaggerates differences between layers. The slab's free faces can set its gap. The melt's height is fixed by an assumed volume for each oxide, which the added thickness mostly repeats.", "note": "This is one small glass. Its step scatters from glass to glass by 0.6 to 1.2 V, depending on the layer, so only the mean of many is a prediction. A state's shares are as the DFT code divides it among the atoms, and another division would give other shares.", "zero_of_the_shifts": "The blank only adds HfO₂ to HfO₂, which should shift nothing, yet its vacuum step lies 0.26 ± 0.05 V from that of the stack with no layer, for an unknown cause. So the zero of these shifts is unsure by about that much, and those from the blank were mostly more negative than the measured ones. This layer's mean shift is negative from the blank and positive from the stack with no layer, so the calculation doesn't show which way it moves a threshold.", "threshold_shift_of_all_cells_V": {"mean": -0.05, "standard_error": 0.076, "cells": 117, "mean_from_the_stack_with_no_layer": 0.253}, "r2SCAN": {"vacuum_step_hafnia_less_silica_eV": -1.546, "slab_gap_eV": 3.536, "highest_filled_state_shares": {"O": 0.95, "Si": 0.0, "Hf": 0.04, "Al": 0.0, "Sn": 0.0}, "lowest_empty_state_shares": {"O": 0.57, "Si": 0.04, "Hf": 0.04, "Al": 0.0, "Sn": 0.35}, "threshold_shift_V": -0.039, "largest_force_left_eV_per_angstrom": 0.12, "dopants": {"Al": {"effective_coordination_number": 4.35, "oxygen_bond_angstrom": 1.805, "share_of_its_oxygens_on_Si": 0.15, "share_of_its_oxygens_on_Hf": 0.85}, "Sn": {"effective_coordination_number": 4.81, "oxygen_bond_angstrom": 2.003, "share_of_its_oxygens_on_Si": 0.78, "share_of_its_oxygens_on_Hf": 0.44}}, "Si_O_Si_bridges": 38, "oxygens_on_one_Si": 21, "O_O_bonds": 0}, "structure_from_the_learned_potentials": {"cell_angstrom": [10.5, 10.5, 29.0], "elements": "O O Si O O O O Si O O O Si O O O Si O Si Si O O O O O O O Si O Si Si O O O Si O O Si O Si O Si O O O O Si O O Si O Si O O O O Si O O Si O O Si Si O O Si Si O Si Si O O O Hf O Hf O Hf Hf Hf Hf Hf O O O O O Hf O O O O O O O Hf O Hf O Hf O Hf O O Hf O Hf O Hf O O O Hf O O O O Hf O O O O O Hf O Hf Hf O O O Hf O Hf O O O O Hf O Hf O O O O Al O O O O Al Al Al O O Sn O Al O O O O O Al Sn O", "tags": "011101100111100111110100110110010101000001100110000011000111101100001101111222121222221211121211222122211122121111222122121211211211111122222121111111111111111111111", "positions_angstrom": [[8.967, 6.445, 8.41], [1.687, 9.542, 12.619], [2.247, 2.55, 11.888], [5.178, 6.643, 10.04], [9.405, 0.626, 8.296], [9.008, 4.93, 13.071], [9.478, 5.1, 10.627], [9.169, 3.607, 6.541], [5.308, 5.463, 5.582], [6.756, 3.635, 16.723], [9.134, 0.89, 15.862], [10.078, 5.614, 12.062], [10.142, 7.22, 12.293], [7.286, 8.563, 8.174], [1.901, 3.538, 7.823], [0.538, 0.218, 12.309], [7.989, 0.413, 10.386], [2.043, 4.32, 9.234], [9.376, 10.422, 9.729], [2.608, 9.502, 9.78], [4.008, 9.13, 7.663], [3.616, 4.74, 9.382], [6.119, 5.39, 8.015], [0.86, 5.498, 9.083], [4.848, 9.883, 11.519], [7.6, 0.477, 12.939], [3.455, 10.267, 8.658], [6.787, 5.054, 11.589], [3.782, 8.655, 18.655], [6.698, 5.622, 6.463], [3.082, 10.198, 5.501], [0.047, 0.236, 10.787], [2.336, 0.606, 7.834], [9.873, 0.64, 17.3], [7.866, 4.524, 6.116], [1.001, 1.72, 12.572], [9.377, 0.523, 6.669], [7.292, 7.122, 6.107], [1.704, 3.716, 6.22], [3.676, 7.601, 5.367], [1.979, 0.696, 6.24], [2.54, 7.06, 11.488], [5.982, 7.371, 12.468], [3.804, 6.419, 7.547], [4.608, 0.813, 9.181], [2.374, 6.026, 12.739], [5.922, 1.758, 11.291], [8.884, 2.026, 6.217], [8.414, 7.812, 9.084], [9.402, 3.874, 8.126], [4.685, 5.792, 8.738], [0.396, 0.261, 6.092], [1.799, 3.356, 10.531], [2.939, 3.174, 13.191], [2.661, 4.949, 5.657], [9.754, 5.168, 9.031], [0.123, 4.007, 5.859], [8.224, 2.771, 11.696], [7.463, 1.347, 11.6], [1.866, 6.847, 14.076], [7.664, 7.352, 10.45], [7.172, 8.71, 6.54], [7.709, 4.08, 12.543], [3.263, 1.409, 11.333], [8.358, 9.813, 6.171], [4.127, 9.036, 6.046], [3.829, 6.07, 5.964], [2.122, 2.226, 5.664], [6.419, 6.58, 11.128], [4.685, 0.871, 10.822], [5.762, 9.239, 5.874], [9.57, 8.838, 9.456], [5.179, 5.0, 18.059], [5.42, 6.367, 19.62], [3.59, 9.632, 17.238], [3.723, 9.671, 22.098], [0.222, 5.789, 23.578], [1.97, 1.834, 23.201], [5.03, 6.895, 14.131], [7.219, 4.427, 22.108], [7.325, 8.935, 18.305], [1.972, 7.086, 23.206], [8.961, 5.837, 21.626], [7.223, 8.234, 23.633], [8.959, 0.586, 21.615], [0.221, 8.232, 23.629], [3.718, 7.426, 19.989], [0.221, 4.423, 22.103], [3.982, 9.913, 19.746], [3.226, 0.691, 15.322], [9.226, 4.509, 18.027], [5.474, 8.556, 21.817], [6.937, 3.541, 13.829], [1.97, 5.836, 21.623], [0.118, 7.093, 19.557], [5.104, 10.082, 15.896], [7.219, 2.982, 23.631], [7.221, 9.672, 22.098], [8.968, 3.31, 21.814], [8.942, 6.154, 19.251], [8.97, 8.556, 21.814], [0.22, 9.672, 22.1], [7.216, 0.54, 23.572], [0.945, 3.165, 15.364], [8.185, 10.239, 14.633], [0.102, 4.372, 20.047], [8.967, 1.836, 23.2], [5.469, 3.31, 21.817], [0.66, 3.959, 17.093], [5.472, 5.838, 21.624], [2.6, 3.006, 17.271], [4.47, 8.695, 14.595], [2.85, 2.668, 15.142], [4.828, 2.602, 18.837], [3.722, 0.537, 23.571], [1.973, 3.307, 21.812], [0.221, 2.98, 23.624], [9.064, 3.082, 19.487], [5.468, 0.587, 21.613], [3.722, 8.231, 23.628], [7.306, 4.548, 19.804], [1.971, 8.557, 21.814], [3.992, 6.087, 15.873], [5.473, 7.086, 23.211], [0.912, 0.301, 17.151], [2.137, 6.797, 16.282], [5.469, 1.832, 23.201], [2.391, 7.812, 18.109], [3.647, 4.779, 20.026], [0.213, 0.539, 23.571], [5.596, 0.801, 19.511], [6.954, 8.96, 15.897], [1.954, 6.362, 19.632], [7.017, 9.891, 20.022], [9.002, 8.187, 14.771], [10.029, 10.113, 13.455], [7.218, 5.79, 23.588], [8.97, 7.087, 23.21], [3.718, 2.979, 23.63], [3.721, 4.423, 22.105], [1.968, 0.584, 21.618], [3.866, 5.623, 13.138], [3.721, 5.789, 23.58], [5.266, 7.957, 18.224], [6.33, 2.756, 15.222], [8.324, 7.2, 17.493], [8.989, 10.031, 18.069], [4.691, 3.522, 15.429], [5.993, 10.464, 17.744], [5.434, 4.978, 16.27], [7.85, 7.342, 15.819], [3.583, 3.894, 18.463], [2.197, 5.229, 17.998], [0.509, 5.764, 16.229], [3.201, 8.854, 11.479], [1.113, 5.076, 12.342], [6.379, 3.489, 18.468], [7.305, 2.094, 19.187], [10.04, 2.111, 18.069], [6.318, 1.0, 15.168], [6.542, 6.194, 15.38], [7.25, 7.245, 19.717], [2.159, 10.094, 16.292], [0.334, 8.216, 13.876], [1.4, 8.669, 15.583]]}, "structure_after_r2SCAN": {"cell_angstrom": [10.5, 10.5, 29.0], "elements": "O O Si O O O O Si O O O Si O O O Si O Si Si O O O O O O O Si O Si Si O O O Si O O Si O Si O Si O O O O Si O O Si O Si O O O O Si O O Si O O Si Si O O Si Si O Si Si O O O Hf O Hf O Hf Hf Hf Hf Hf O O O O O Hf O O O O O O O Hf O Hf O Hf O Hf O O Hf O Hf O Hf O O O Hf O O O O Hf O O O O O Hf O Hf Hf O O O Hf O Hf O O O O Hf O Hf O O O O Al O O O O Al Al Al O O Sn O Al O O O O O Al Sn O", "tags": "011101100111100111110100110110010101000001100110000011000111101100001101111222121222221211121211222122211122121111222122121211211211111122222121111111111111111111111", "positions_angstrom": [[8.967, 6.445, 8.41], [1.558, 9.671, 12.629], [2.206, 2.648, 11.878], [5.138, 6.686, 10.017], [9.405, 0.626, 8.296], [8.92, 5.027, 13.078], [9.452, 5.148, 10.626], [9.169, 3.607, 6.541], [5.308, 5.463, 5.582], [6.5, 3.945, 16.742], [8.964, 1.176, 15.838], [9.978, 5.718, 12.066], [9.98, 7.327, 12.307], [7.286, 8.563, 8.174], [1.901, 3.538, 7.823], [0.445, 0.364, 12.307], [7.964, 0.488, 10.406], [2.041, 4.34, 9.22], [9.339, 10.463, 9.742], [2.611, 9.531, 9.796], [4.008, 9.13, 7.663], [3.619, 4.733, 9.378], [6.119, 5.39, 8.015], [0.86, 5.498, 9.083], [4.79, 10.002, 11.566], [7.388, 0.571, 12.924], [3.455, 10.267, 8.658], [6.722, 5.119, 11.564], [3.519, 9.008, 18.617], [6.698, 5.622, 6.463], [3.082, 10.198, 5.501], [0.014, 0.35, 10.77], [2.336, 0.606, 7.834], [9.669, 0.958, 17.297], [7.866, 4.524, 6.116], [0.952, 1.847, 12.58], [9.377, 0.523, 6.669], [7.292, 7.122, 6.107], [1.704, 3.716, 6.22], [3.676, 7.601, 5.367], [1.979, 0.696, 6.24], [2.442, 7.214, 11.486], [5.891, 7.448, 12.439], [3.804, 6.419, 7.547], [4.608, 0.813, 9.181], [2.244, 6.213, 12.752], [5.87, 1.882, 11.21], [8.884, 2.026, 6.217], [8.414, 7.812, 9.084], [9.402, 3.874, 8.126], [4.685, 5.792, 8.738], [0.396, 0.261, 6.092], [1.736, 3.436, 10.536], [2.871, 3.327, 13.16], [2.661, 4.949, 5.657], [9.754, 5.168, 9.031], [0.123, 4.007, 5.859], [8.159, 2.849, 11.762], [7.384, 1.444, 11.58], [1.715, 7.088, 14.055], [7.632, 7.375, 10.443], [7.172, 8.71, 6.54], [7.622, 4.18, 12.562], [3.22, 1.507, 11.324], [8.358, 9.813, 6.171], [4.127, 9.036, 6.046], [3.829, 6.07, 5.964], [2.122, 2.226, 5.664], [6.362, 6.644, 11.113], [4.64, 0.958, 10.81], [5.762, 9.239, 5.874], [9.529, 8.87, 9.512], [4.905, 5.352, 18.039], [5.178, 6.752, 19.58], [3.373, 9.916, 17.156], [3.402, 10.127, 22.066], [-0.099, 6.246, 23.546], [1.649, 2.29, 23.17], [4.872, 7.141, 14.099], [6.898, 4.883, 22.076], [7.075, 9.306, 18.294], [1.651, 7.542, 23.174], [8.64, 6.293, 21.594], [6.902, 8.691, 23.601], [8.638, 1.042, 21.583], [-0.1, 8.688, 23.597], [3.452, 7.813, 19.956], [-0.1, 4.88, 22.072], [3.682, 10.304, 19.672], [2.987, 0.976, 15.284], [8.953, 4.84, 17.984], [5.153, 9.012, 21.785], [6.814, 3.728, 13.855], [1.649, 6.292, 21.591], [-0.153, 7.498, 19.52], [4.888, 10.365, 15.822], [6.898, 3.438, 23.599], [6.9, 10.129, 22.066], [8.647, 3.766, 21.782], [8.692, 6.516, 19.245], [8.649, 9.012, 21.782], [-0.101, 10.128, 22.068], [6.895, 0.996, 23.54], [0.728, 3.446, 15.301], [8.025, 10.477, 14.636], [-0.239, 4.817, 20.023], [8.646, 2.292, 23.168], [5.148, 3.766, 21.785], [0.395, 4.285, 17.002], [5.152, 6.295, 21.593], [2.345, 3.376, 17.228], [4.322, 8.977, 14.458], [2.641, 2.946, 15.116], [4.536, 2.984, 18.836], [3.402, 0.993, 23.539], [1.652, 3.763, 21.78], [-0.1, 3.436, 23.592], [8.789, 3.444, 19.445], [5.147, 1.043, 21.581], [3.401, 8.687, 23.597], [6.991, 4.96, 19.772], [1.65, 9.013, 21.782], [3.782, 6.399, 15.857], [5.152, 7.542, 23.179], [0.705, 0.586, 17.166], [1.92, 7.093, 16.252], [5.148, 2.289, 23.169], [2.128, 8.163, 18.063], [3.317, 5.175, 19.987], [-0.108, 0.995, 23.539], [5.301, 1.166, 19.455], [6.754, 9.248, 15.89], [1.676, 6.753, 19.586], [6.723, 10.294, 19.99], [8.802, 8.429, 14.762], [9.882, 10.312, 13.431], [6.897, 6.246, 23.556], [8.649, 7.543, 23.178], [3.397, 3.435, 23.599], [3.4, 4.879, 22.073], [1.647, 1.04, 21.586], [3.721, 5.803, 13.194], [3.4, 6.245, 23.548], [5.017, 8.316, 18.201], [6.117, 3.034, 15.244], [8.09, 7.543, 17.501], [8.754, 10.38, 18.075], [4.479, 3.812, 15.41], [5.733, 10.818, 17.697], [5.202, 5.272, 16.258], [7.64, 7.627, 15.829], [3.299, 4.276, 18.434], [1.896, 5.591, 17.952], [0.273, 6.077, 16.118], [3.126, 9.001, 11.556], [1.018, 5.224, 12.37], [6.09, 3.865, 18.479], [7.024, 2.484, 19.186], [9.807, 2.433, 18.068], [6.119, 1.28, 15.154], [6.341, 6.474, 15.398], [6.991, 7.637, 19.708], [1.92, 10.38, 16.252], [0.128, 8.397, 13.845], [1.18, 8.946, 15.537]]}, "run_times": ["melt and quench of 2 cells with the learned potential PET-MAD, 64 runs (165 atoms): 2,051 to 6,573 s each on 4 vCPUs (AMD EPYC, Intel Xeon).", "r²SCAN relaxation, 127 runs (165 atoms): 98 to 1,062 s each on 16 vCPUs (AMD EPYC, Intel Xeon).", "HSE06 single point, 3 runs (165 atoms): 389 to 684 s each on 16 vCPUs (AMD EPYC)."]}